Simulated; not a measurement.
{"formula": "EuIrGa2", "space_group": "Cmcm", "property": "Mössbauer parameters", "of": {"nucleus": "193Ir"}, "method": {"name": "r²SCAN", "program": "dft", "known_error": "These runs use the DFT code's usual PAW data, as the ground state did."}, "notes": ["The hyperfine field rests on the calculated magnetic order, leaves out its orbital and dipolar parts, which can be as large, and isn't given as a value. It has hardly been tested at this nucleus, and may be several times off.", "Spin–orbit coupling is left out, which can move the gradients at and beside Eu and Ir. In our tests it moved some heavy elements' by next to nothing, and Bi's in Bi₂Se₃ by over half.", "The gradients are those of the magnetic state, whose order, uneven filling of the orbitals or slight distortion can give a site a gradient or an asymmetry that the structure's symmetry forbids.", "The remaining notes are on the crystal's structure and ground state.", "r²SCAN puts Eu's filled 4f levels too high, which narrows the gap of a compound of divalent Eu or closes it, and its volume can be 5% too small. It also binds trivalent Eu too weakly, by about 0.6 eV for each Eu atom beyond its usual error, in our test against measurement.", "r²SCAN can choose the wrong magnetic order in a metal."], "structure": {"cell": {"a": 4.129, "b": 10.734, "c": 7.237}, "sites": [["Eu", "4c", 0, 0.0602, 0.25], ["Ir", "4c", 0, 0.7848, 0.25], ["Ga", "8f", 0, 0.3382, 0.0544]], "relaxed_in": "r²SCAN", "starting_structure": "a calculated one from the Alexandria database"}, "values": {"sites": {"Ir": {"isomer_shift_mm_per_s": 0.89, "quadrupole_splitting_mm_per_s": 2.3, "Vzz_1e21_V_per_m2": 14.8, "asymmetry": 0.14, "Vzz_axis": "along b", "contact_hyperfine_field_T": null}}}, "ground_state": {"method": "r²SCAN", "program": "dft", "energy_above_hull_meV_per_atom": 17, "magnetic_order": "ferromagnetic"}, "notes_on_the_results": {"notes": ["The parameters are for atoms at rest. Velocities are for the γ ray of 73 keV. The splitting has the sign of eQVzz, for the ground level's tabulated quadrupole moment Q of +751 mb (Stone, IAEA, INDC(NDS)-0833, 2021).", "At Ir the calculation gives a contact hyperfine field of −33.6 T, counted as positive along the crystal's net spin moment.", "By Löwdin's projections in the DFT code, Ir's d orbitals hold 8.12 electrons, and dxy + dx²−y² − (dxz + dyz)/2 − dz² is −0.06, with z along the axis of Vzz. These counts move charge from anions to cations, so they compare only between sites with like neighbours, and to about 0.03 electron. A positive imbalance makes Vzz more positive, but uneven p orbitals, which aren't counted, often outweigh it.", "The isomer shift is against Ir metal, from the density at the nucleus by a straight line that is fitted to the measured shifts of 7 sites. So few sites make the known error itself unsure, and five of them are complex ions, which we calculated in salts of our own choice."]}, "run_times": {"this_property": ["r²SCAN single point with electric field gradients (8 atoms, 2,520 k-points, spin-polarised): 2.7 min on 16 vCPUs (Intel Xeon).", "r²SCAN single point with electric field gradients on a coarser k-mesh as a check (8 atoms, 1,344 k-points, spin-polarised): 54 s on 16 vCPUs (Intel Xeon).", "r²SCAN single point (8 atoms, 576 k-points, spin-polarised): 67 s on 16 vCPUs (Intel Xeon).", "Together these used 76 vCPU-minutes."]}}